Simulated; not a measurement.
{"formula": "Hg4CdTeSe4", "space_group": "I-4m2", "property": "surface energy and work function", "of": {"face": "(1 0 1)", "terminations": ["Hg, with Se at 0.21 Å and Hg at 0.84 Å beneath it as cut", "Te, with Hg at 0.24 Å beneath it as cut"]}, "method": {"name": "r²SCAN+rVV10 on a slab", "program": "dft", "known_error": "In our r²SCAN tests, work functions were 0.2 eV too low on average and up to 0.7 (37 faces of 16 crystals), and five elements' mean surface energies within 21% of measurement; compounds' are untested."}, "notes": ["The surface stress is rough: in our test on one face of a metal, it went from 0.8 to 1.9 N/m with the mesh and the thickness.", "The cut breaks 4.4 Hg–Se (2.67 Å), 1.5 Cd–Se (2.65 Å) and 1.5 Hg–Te (2.80 Å) bonds per nm², for the two new faces together.", "The slab's two sides differ, so its energy and stress are their means, and any pair of numbers is in the order of the terminations.", "The slab is bare and stoichiometric. A learned potential (PET-OMat) chose its cut and starting positions, from which r²SCAN+rVV10 relaxed it, with its middle held. A reconstruction may have been missed, and no other thickness was tried.", "The values leave out spin–orbit coupling."], "caution": "Some of these results are doubtful; see the notes after them.", "structure": {"cell": {"a": 4.404, "c": 30.912}, "sites": [["Hg", "4e", 0, 0, 0.1942], ["Hg", "4e", 0, 0, 0.4037], ["Cd", "2a", 0, 0, 0], ["Te", "2c", 0, 0.5, 0.25], ["Se", "4f", 0, 0.5, 0.0476], ["Se", "4f", 0, 0.5, 0.6452]], "relaxed_in": "r²SCAN+rVV10", "starting_structure": "a calculated one, made by putting other elements into a structure from the Materials Project or the Crystallography Open Database and relaxing it with the learned potential PET-OMat", "slab": {"atoms": 30, "thickness_A": 13.1, "surface_cell": {"a": 4.4, "b": 15.77, "gamma": 98.0}}}, "values": {"mean_surface_energy_J_per_m2": 0.37, "work_function_eV": [4.58, 5.38], "mean_tensile_surface_stress_averaged_over_directions_N_per_m": 0.3, "outer_atoms_move_out_from_slab_middle_A": [{"Hg": -0.57}, {"Te": 0.24}]}, "ground_state": {"method": "r²SCAN+rVV10", "program": "dft", "energy_above_hull_meV_per_atom": 23, "magnetic_order": "none"}, "notes_on_the_results": {"notes": ["The atoms of so soft a crystal can stay where the learned potential left them, with forces under the limit, so the outer atoms' moves are unsure.", "Another cut of this face gives 0.36 J/m², as the mean of its two sides.", "The remaining notes are on the crystal's structure and ground state.", "The ground state's bands, in r²SCAN+rVV10, touch or overlap only slightly, and that functional can close a real gap."]}, "run_times": {"this_property": ["The learned potential PET-OMat, first guess at the structure, which DFT may not use (10 atoms): 13 s on 4 vCPUs (Intel Xeon).", "The learned potential PET-OMat, screening and relaxations of candidate slabs, 3 runs (at most 112 atoms): from 46 s (1 face) to 6.5 min (14 faces) on 16 vCPUs, summing to 8.8 min.", "r²SCAN+rVV10 relaxation in a fixed cell, 3 runs (cell with vacuum): from 51 s (20 atoms, 36 k-points, 5 steps) to 2.7 min (20 atoms, 36 k-points, 6 steps) on 16 vCPUs, summing to 4.9 min.", "r²SCAN+rVV10 single point, 3 runs (cell with vacuum): from 54 s (20 atoms, 81 k-points) to 2.3 min (30 atoms, 52 k-points) on 16 vCPUs, summing to 4.6 min.", "r²SCAN+rVV10 single point, 3 runs: from 4.7 min (10 atoms, 810 k-points) to 10 min (10 atoms, 780 k-points) on 4 vCPUs, summing to 21 min.", "r²SCAN+rVV10 single point, 2 runs (cell with vacuum): 6 s (30 atoms, 52 k-points) and 8 s (50 atoms, 27 k-points) on one H100 GPU.", "r²SCAN+rVV10 single point with band energies, 3 runs (cell with vacuum): from 1.9 min (20 atoms, 81 k-points, bands at 20 k-points) to 6.8 min (50 atoms, 27 k-points, bands at 10 k-points) on 16 vCPUs (Intel Xeon), summing to 11 min.", "r²SCAN+rVV10 relaxation in a fixed cell, 2 runs (cell with vacuum, 6 steps): 8 s (30 atoms, 27 k-points) and 10 s (50 atoms, 12 k-points) on one H100 GPU.", "Together these used 9.1 vCPU-hours and 32 s of an H100.", "These runs were for 5 cuts of its faces together."]}}